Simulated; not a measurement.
{"formula": "Sc6WO12", "space_group": "R-3", "property": "doping limits", "method": {"name": "r²SCAN supercells of the charged native defects, at one k-point, corrected for their size, and set against HSE06's band edges", "program": "VASP 6.6.1, with our DFT code for the band edges and the permittivity, and pydefect 0.10.1 for the correction", "known_error": "Where two crystals' limits differed by 0.75 eV or more, the one with the lower value had reached the higher measured carrier density in 26 of 26 p-type pairs, mostly against three oxides, and 36 of 47 n-type ones, and in wide gaps the limits can be too hopeful by 0.7 eV or more."}, "notes": ["The limits are from vacancies of Sc, W and O; the vacancy of a whole WO₆ ion; interstitial Sc, W and O; the antisites O on Sc, O on W, Sc on O, W on O, W on Sc and Sc on W. Net charges are in brackets, with any spin. With its electrons paired, each is taken at its usual charges, or, if it has none, at growing charges of both signs, up to one that is too great for it, and beyond 4 only as far as its ions' full charges lead. Unpaired electrons are tried where one of those states has a level for them. A listed state needn't be the defect's stable one anywhere in the gap, and at a high charge may include carriers that the host traps beside it. No molecular ion was calculated as an interstitial. The supercell has 114 atoms, and its images lie 11.1 Å apart. There, at one mean-value k-point, away from Γ, VASP relaxed 92 defect structures with PBEsol, and then, with r²SCAN, each defect's best at each charge that it held. A relaxation stops, often at its first step in the second functional, once it is predicted to gain under 4 meV more in the first or 8 meV in the second, and that gain is counted. One that runs out of steps may have up to 50 meV left. The size correction (after Kumagai and Oba) uses a static permittivity of 23 to 34 by axis.", "A limit is the Fermi level at which the first of these native defects costs nothing, and says nothing of whether a dopant dissolves or is shallow.", "The remaining notes are on the crystal's structure and ground state.", "In a wide-gap oxide of Ti, V, Nb, Ta, Mo or W, the gap in r²SCAN is typically 0 to 15% below the measured edge of absorption, by our tests."], "caution": "Some of these results are doubtful; see the notes after them.", "values": {"host_band_gap_eV": 4.66, "p_type_limit_above_valence_band_eV": 1.87, "n_type_limit_below_conduction_band_eV": 0.69, "growth_for_these_limits": "the best for each doping", "are_only_lower_bounds": true}, "structure": {"cell": {"a": 9.242, "c": 8.728}, "sites": [["Sc", "18f", 0.0331, 0.2498, 0.639], ["W", "3a", 0, 0, 0], ["O", "18f", 0.0243, 0.1848, 0.8796], ["O", "18f", 0.0242, 0.2169, 0.3945]], "relaxed_in": "r²SCAN", "starting_structure": "a calculated one from the Materials Cloud three-dimensional crystals database, as copied in the data set Massive Atomic Diversity"}, "ground_state": {"method": "r²SCAN", "program": "our DFT code", "energy_above_hull_meV_per_atom": 0, "magnetic_order": "none"}, "notes_on_the_results": {"notes": ["Aligned by the mean electrostatic potential, HSE06's valence-band top lies 0.67 eV below r²SCAN's, and its conduction-band bottom 0.47 eV above r²SCAN's, whose gap is 3.52 eV with the supercell's settings. These values leave out spin–orbit coupling, which narrows the ground state's gap by 0.07 eV. HSE06 can make a gap this wide too narrow, and both limits too hopeful. In our tests the limits were up to 0.7 eV too hopeful in main-group oxides and nitrides, and the gaps fell shortest in salts, while those of titanates and a tantalate were about right. The chemical potentials are bounded by the crystal's competing phases, calculated in our DFT code with r²SCAN at 0 K, and by O₂ at 1000 K and 1 bar, with free energies from CODATA and the NIST-JANAF tables. Any lower form of its own formula is ignored.", "p-type limit: 1.87 eV, counted from the valence-band top into the gap. With the Fermi level there, W on Sc (3+) costs nothing. This is in the growth that favours p-type doping most, with chemical potentials, counted from the elements at 0 K, of −7.99 eV for Sc, −6.48 eV for W and −1.10 eV for O, in equilibrium with O₂ gas at 1000 K and 1 bar and solid Sc₂O₃ from the Materials Project.", "In that growth, with the Fermi level at the valence-band top, the formation energies, in the order in which the donors would pin it, are −5.60 eV for W on Sc (3+), −2.73 eV for the O vacancy (2+), −7.30 eV for interstitial W (6+), −2.27 eV for W on Sc (2+, spin 1/2), −6.74 eV for the WO₆ vacancy (6+), −3.15 eV for interstitial Sc (3+), −4.89 eV for interstitial W (5+, spin 1/2), −7.50 eV for W on O (8+), −3.81 eV for Sc on O (5+), −5.12 eV for W on O (7+, spin 1/2), −2.81 eV for W on O (6+), −0.52 eV for Sc on O (4+, spin 1/2), −0.44 eV for W on O (5+, spin 1/2), 2.16 eV for W on O (4+), 2.51 eV for Sc on O (3+), 4.43 eV for O on W (5+, spin 1/2), 1.01 eV for the O vacancy (+, spin 1/2), 5.20 eV for O on W (4+), 5.23 eV for W on O (3+, spin 1/2), 6.15 eV for O on Sc (3+), 6.25 eV for O on W (3+, spin 1/2), 4.83 eV for O on Sc (2+, spin 1/2), 6.11 eV for Sc on O (2+, spin 1/2), 7.79 eV for O on W (2+), 8.63 eV for W on O (2+), 5.64 eV for O on Sc (+, spin 1), 9.09 eV for O on W (+, spin 1/2) and 10.19 eV for Sc on O (+). Where a defect costs more at a greater charge, by these energies it never takes that charge with the Fermi level in the gap. For a lower form of W on O (6+) there is only a rough estimate from PBEsol, by which it would pin the Fermi level later. W on Sc (3+) has 6 O at 1.88 to 2.01 Å, where Sc had 6 O at 2.04 to 2.21 Å.", "n-type limit: 0.69 eV, counted from the conduction-band bottom into the gap. With the Fermi level there, Sc on W (3−) costs nothing. This is in the growth that favours n-type doping most, with chemical potentials, counted from the elements at 0 K, of −4.95 eV for Sc, 0.00 eV for W and −3.16 eV for O, in equilibrium with elemental W and solid Sc₂WO₆ (structure by analogy). The limit depends on how stable solid Sc₂WO₆ really is, for which only a predicted structure was used.", "In that growth, with the Fermi level at the conduction-band bottom, the formation energies, in the order in which the acceptors would pin it, are −2.06 eV for Sc on W (3−), −0.85 eV for the Sc vacancy (3−), −0.56 eV for interstitial O (2−), 0.29 eV for the W vacancy (6−), 2.93 eV for the W vacancy (5−, spin 1/2), 4.23 eV for O on W (6−), 1.58 eV for Sc on W (2−, spin 1/2), 3.62 eV for O on Sc (3−), 2.41 eV for the Sc vacancy (2−, spin 1/2), 6.44 eV for O on W (5−, spin 1/2), 7.94 eV for O on W (4−), 2.87 eV for interstitial O (−, spin 1/2), 6.24 eV for O on Sc (2−, spin 1/2), 10.05 eV for O on W (3−, spin 1/2), 13.05 eV for O on W (2−), 8.27 eV for O on Sc (−) and 16.01 eV for O on W (−, spin 1/2). For interstitial O (3−) there is only a rough estimate from PBEsol, by which it would pin the Fermi level later. Sc on W (3−) has 6 O at 2.09 Å, where W had 6 O at 1.92 Å.", "O on Sc (5−), O on Sc (4−), O on W (8−), O on W (7−), Sc on O (−), W on O (2−) and W on O (−) are left out, since each doesn't hold that charge here, and gives electrons to the conduction band or to distant atoms. Whether a defect holds a charge was tested only in PBEsol or r²SCAN, so a state that is left out might be held with the Fermi level between r²SCAN's band edge and HSE06's. One of the runs for each of O on Sc (5−) and O on W (6−) gave no usable energy, so a cheaper form may have been missed. A hole or an electron in a wide orbital that is made of a band's own states is taken to move with that band's edge from r²SCAN to HSE06. The formation energies above include that change, which is 1.33 eV for O on Sc (3+).", "A self-trapped electron in the perfect crystal, which isn't counted here, costs nothing with the Fermi level 0.81 eV below the conduction-band bottom, so by this method it pins the Fermi level there first."]}, "run_times": {"this_property": ["Our DFT code, HSE06 single point with band energies (19 atoms, 3×3×3 k-mesh, bands at 6 k-points): 71 s on 16 vCPUs (AMD EPYC).", "Our DFT code, r²SCAN single point with band energies (19 atoms, 100 k-points, bands at 4 k-points): 12 s on 4 vCPUs (AMD EPYC).", "Our DFT code, r²SCAN DFPT Γ-point phonons, permittivity and Born charges with their ground state (19 atoms, 54 k-points, further k-points of its own for the field's response): 31 s on 16 vCPUs (AMD EPYC).", "pydefect, finite-size charge corrections, 136 runs: 2 to 5 s each on 4 vCPUs, summing to 6.6 min.", "Its runs, timed or not, include those on the perfect crystal, and any on an element, but not those behind its hull of competing phases."]}}